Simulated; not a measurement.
{"formula": "Si", "crystal": "Si", "space_group": "Fd-3m", "property": "how much a point defect lowers the lattice thermal conductivity", "of": {"defect": "B between the atoms", "charge": 1, "unpaired_electrons": 0, "masses_amu": {"B": 10.8}, "1e20_per_cm3_as_percent_of_the_atoms": 0.2}, "series": ["Defects between the atoms in Si, at a charge of +1, as scatterers of heat", "B between the atoms in Si, at each charge, as a scatterer of heat", "B between the atoms in different crystals, at a charge of +1, as a scatterer of heat"], "method": {"programs": "VASP 6.6.1 for the forces, phono3py 4.13 for three-phonon scattering and the Boltzmann equation, FourPhonon 1.3 for four-phonon scattering, and our own scripts for the sum over the three lowest branches, isotope scattering (by Tamura's formula), relaxations, force constants and T-matrix", "steps": ["The defect's spin and starting structure were taken from a separate search of ours in VASP, among several structures. By that search's energies in r²SCAN, set against HSE06's band edges, this is its stable charge for Fermi levels from 0 to 0.95 eV above the valence-band top, in a gap of 1.14 eV.", "It was relaxed in r²SCAN in supercells of 64 and 216 sites, and from r²SCAN's structure in HSE06 and in PBEsol in 64, each at that method's own lattice constants, in a uniform background charge. Since one k-point can distort a defect in the small supercell, r²SCAN relaxed it there with 4 symmetric ones, and the force that one alone then leaves was taken out of the other two methods' relaxations. Its distances and stretching constants are given for the large supercell in r²SCAN, and for the small one in the other two.", "In each of those, force constants were calculated for the guest and its first neighbours, and for any far-moved or spin-bearing atoms and their neighbours, by moves of ±0.02 Å, with symmetry used for equivalent atoms. In r²SCAN's small supercell that was done for the nearest 18 atoms, out to about the second neighbours, and every method takes the outer ones' part from there. HSE06 and PBEsol take the change from the small supercell to the large one from r²SCAN. Further out, to about 11 Å, the change in the force constants comes from the defect's strain and the pure crystal's third-order constants.", "Each phonon's rate of scattering is the T-matrix's, which holds to all orders for one defect in an endless crystal (after Mingo and others, 2010). It's averaged over the defect's orientations, multiplied by the concentration, and added to the phonon's other rates. A rate that is given for a frequency is a weighted mean over the phonons within about 12% of it, each scaled to it as the fourth power (or within about 20% and as the square, for the pure crystal's). So near a sharp resonance it can be far from the rate at that very frequency. Mass and bonds interfere, so their separate parts don't add up to the whole. A resonance here is a frequency at which one scattering channel's phase shift rises through an odd multiple of π/2, where that channel scatters as strongly as it can. It may be sharp or very broad, and is counted only if the shift goes on by at least 0.1π before it falls back. The shifts are found with the crystal's spectrum smoothed over about 0.2% of its highest frequency, so a resonance that needs a sharper feature of that spectrum, such as a flat band's edge, isn't counted. In 200 tests on coarser grids of frequencies and wavevectors, 96% gave the same result within 3%. In the others the lowest resonance moved by up to 60%, or was found on only one grid.", "The pure crystal was relaxed in each method, at 0 K and with no thermal expansion. HSE06's was relaxed in r²SCAN with the hybrid's change in the forces and stress added, as found in a supercell of 64 atoms.", "Its harmonic force constants come from moving each atom by ±0.02 Å, in r²SCAN in a supercell of 216 atoms. HSE06's and PBEsol's are those, plus the method's own difference from r²SCAN in 64 atoms. Each supercell has one k-point, away from Γ, and a cutoff of 420 eV.", "Its third- and fourth-order constants were fitted to the forces in small, randomly shaken supercells, in r²SCAN and in PBEsol. HSE06 has no fit of its own. It takes r²SCAN's, with the third order multiplied by 1.02, the ratio of the two methods' cubic forces in one shaken supercell.", "The conductivity is the lattice's alone, with three-phonon, four-phonon and natural isotope scattering, and is a mean over directions unless one is named. Relaxation times were summed over a mesh of 29,791 wavevectors, except in the three lowest branches, which our own script summed over 6,000 distinct ones that crowd towards Γ. There the three- and four-phonon rates are interpolated, with the three-phonon ones near Γ calculated on meshes two and four times as fine. For longer waves than were calculated, both are taken to fall as the square of the frequency. What the full solution of the Boltzmann equation adds to the relaxation times' result was taken from a mesh of 9,261 wavevectors, and the tunnelling between branches was added."], "known_error": "This method missed our pass mark against measurements at 300 K. For 11 impurities that give few free carriers, r²SCAN's added thermal resistivity is typically off by a factor of 1.6, either way, where the mark was 1.5. The worst three are off by 2.5 to 3, and the conductivity itself typically by 22%. Of 21 pairs of their samples that differ clearly, 15 are in the right order. A twelfth impurity gave no result. No interstitial is in that check. It's much worse for dopants that give free carriers. For five in Si, 3C-SiC and GaN, the measured added resistivity is typically four times r²SCAN's, and can be far more, probably because the carriers' own scattering is left out. So these values aren't those of a crystal with that many free carriers. The change in the force constants is cut off beyond the nearest atoms, in every method alike. Against r²SCAN's own forces for a frozen sound wave, on ten dopants, that put the bonds' part of the scattering off by about 10% in the middle of the acoustic band, and by a typical factor of 1.5 (2.7 at worst) at the lowest frequencies tested, either way. Against published calculations of 12 defects, r²SCAN's added resistivity is within 40% for nine. For three shallow dopants it's about two to four times smaller than theirs, which we haven't explained."}, "results": {"r²SCAN": {"mean_conductivity_at_300_K_without_free_carriers_W_per_m_K": {"pure": 159, "1e17 per cm³": 159, "1e18 per cm³": 157, "1e19 per cm³": 147, "1e20 per cm³": 108, "1e21 per cm³": 61.5}, "defects_per_cm3_that_lower_it_by": {"a tenth": 1.5e+19, "half": 3.9e+20}, "with_1e20_defects_per_cm3": {"fall_at_300_K_percent": 32, "added_thermal_resistivity_at_300_K_m_K_per_kW": 2.9, "conductivity_at_300_K_with_part_of_the_scattering_W_per_m_K": {"the change of the bonds alone, as if the guest had no mass": 109}, "other_conductivities_W_per_m_K": {"at 200 K": {"pure": 285, "with_defects": 182}, "at 400 K": {"pure": 110, "with_defects": 79.7}, "at 600 K": {"pure": 67.1, "with_defects": 52.5}, "with boundaries that limit free paths to 20 nm, at 300 K": {"pure": 17.9, "with_defects": 13.8}, "with boundaries that limit free paths to 100 nm, at 300 K": {"pure": 46.2, "with_defects": 28.3}, "with boundaries that limit free paths to 1000 nm, at 300 K": {"pure": 95.0, "with_defects": 54.7}}, "below_which_half_of_the_heat_is_carried_by_relaxation_times_at_300_K": {"frequency_THz": {"pure": 3.1}, "free_path_nm": {"pure": 370}}, "mean_scattering_rates_of_phonons_at_300_K_per_ns": {"1 THz": {"by_the_defects": 0.014, "by_their_bonds_alone": 0.0098, "in_the_pure_crystal": 0.95}, "1.5 THz": {"by_the_defects": 0.09, "by_their_bonds_alone": 0.067, "in_the_pure_crystal": 2.5}, "2 THz": {"by_the_defects": 0.37, "by_their_bonds_alone": 0.29, "in_the_pure_crystal": 5.5}, "3 THz": {"by_the_defects": 4.6, "by_their_bonds_alone": 4.0, "in_the_pure_crystal": 14}, "4 THz": {"by_the_defects": 42, "by_their_bonds_alone": 42, "in_the_pure_crystal": 41}, "6 THz": {"by_the_defects": 130, "by_their_bonds_alone": 140, "in_the_pure_crystal": 53}}}, "lowest_resonance": {"frequency_THz": 6.1}, "the_guest's_neighbours": [{"to": "1 Si", "distance_Å": 2.02, "stretching_constant_eV_per_Å2": 8.4}, {"to": "1 Si", "distance_Å": 2.09, "stretching_constant_eV_per_Å2": 6.1}, {"to": "3 Si", "distance_Å": 2.25, "stretching_constant_eV_per_Å2": 2.2}], "principal_stiffnesses_against_moving_that_atom_alone_eV_per_Å2": {"B": [6.5, 6.5, 18.3]}}, "HSE06": {"mean_conductivity_at_300_K_without_free_carriers_W_per_m_K": {"pure": 167, "1e17 per cm³": 167, "1e18 per cm³": 166, "1e19 per cm³": 155, "1e20 per cm³": 115, "1e21 per cm³": 65.4}, "defects_per_cm3_that_lower_it_by": {"a tenth": 1.5e+19, "half": 4.1e+20}, "with_1e20_defects_per_cm3": {"fall_at_300_K_percent": 31, "added_thermal_resistivity_at_300_K_m_K_per_kW": 2.7, "conductivity_at_300_K_with_part_of_the_scattering_W_per_m_K": {"the change of the bonds alone, as if the guest had no mass": 116}, "other_conductivities_W_per_m_K": {"at 200 K": {"pure": 302, "with_defects": 194}, "at 400 K": {"pure": 116, "with_defects": 84.5}, "at 600 K": {"pure": 70.9, "with_defects": 55.7}, "with boundaries that limit free paths to 20 nm, at 300 K": {"pure": 18.1, "with_defects": 13.8}, "with boundaries that limit free paths to 100 nm, at 300 K": {"pure": 46.6, "with_defects": 28.5}, "with boundaries that limit free paths to 1000 nm, at 300 K": {"pure": 97.0, "with_defects": 55.8}}, "below_which_half_of_the_heat_is_carried_by_relaxation_times_at_300_K": {"frequency_THz": {"pure": 3.0}, "free_path_nm": {"pure": 440}}, "mean_scattering_rates_of_phonons_at_300_K_per_ns": {"1 THz": {"by_the_defects": 0.014, "by_their_bonds_alone": 0.01, "in_the_pure_crystal": 0.88}, "1.5 THz": {"by_the_defects": 0.091, "by_their_bonds_alone": 0.069, "in_the_pure_crystal": 2.3}, "2 THz": {"by_the_defects": 0.37, "by_their_bonds_alone": 0.29, "in_the_pure_crystal": 5.0}, "3 THz": {"by_the_defects": 4.4, "by_their_bonds_alone": 3.9, "in_the_pure_crystal": 13}, "4 THz": {"by_the_defects": 42, "by_their_bonds_alone": 42, "in_the_pure_crystal": 39}, "6 THz": {"by_the_defects": 140, "by_their_bonds_alone": 140, "in_the_pure_crystal": 56}}}, "lowest_resonance": {"frequency_THz": 6.1}, "the_guest's_neighbours": [{"to": "1 Si", "distance_Å": 2.01, "stretching_constant_eV_per_Å2": 8.8}, {"to": "1 Si", "distance_Å": 2.09, "stretching_constant_eV_per_Å2": 6.4}, {"to": "3 Si", "distance_Å": 2.25, "stretching_constant_eV_per_Å2": 2.3}], "principal_stiffnesses_against_moving_that_atom_alone_eV_per_Å2": {"B": [7.0, 7.0, 19.3]}}, "PBEsol": {"mean_conductivity_at_300_K_without_free_carriers_W_per_m_K": {"pure": 127, "1e17 per cm³": 127, "1e18 per cm³": 126, "1e19 per cm³": 120, "1e20 per cm³": 90.9, "1e21 per cm³": 50.6}, "defects_per_cm3_that_lower_it_by": {"a tenth": 1.9e+19, "half": 4.5e+20}, "with_1e20_defects_per_cm3": {"fall_at_300_K_percent": 29, "added_thermal_resistivity_at_300_K_m_K_per_kW": 3.1, "conductivity_at_300_K_with_part_of_the_scattering_W_per_m_K": {"the change of the bonds alone, as if the guest had no mass": 91.5}, "other_conductivities_W_per_m_K": {"at 200 K": {"pure": 231, "with_defects": 151}, "at 400 K": {"pure": 87.3, "with_defects": 66.2}, "at 600 K": {"pure": 52.9, "with_defects": 43.3}, "with boundaries that limit free paths to 20 nm, at 300 K": {"pure": 15.3, "with_defects": 11.8}, "with boundaries that limit free paths to 100 nm, at 300 K": {"pure": 36.2, "with_defects": 23.3}, "with boundaries that limit free paths to 1000 nm, at 300 K": {"pure": 73.1, "with_defects": 44.9}}, "below_which_half_of_the_heat_is_carried_by_relaxation_times_at_300_K": {"frequency_THz": {"pure": 2.6}, "free_path_nm": {"pure": 540}}, "mean_scattering_rates_of_phonons_at_300_K_per_ns": {"1 THz": {"by_the_defects": 0.028, "by_their_bonds_alone": 0.022, "in_the_pure_crystal": 1.1}, "1.5 THz": {"by_the_defects": 0.18, "by_their_bonds_alone": 0.15, "in_the_pure_crystal": 2.8}, "2 THz": {"by_the_defects": 0.76, "by_their_bonds_alone": 0.64, "in_the_pure_crystal": 6.3}, "3 THz": {"by_the_defects": 19, "by_their_bonds_alone": 18, "in_the_pure_crystal": 21}, "4 THz": {"by_the_defects": 60, "by_their_bonds_alone": 61, "in_the_pure_crystal": 66}, "6 THz": {"by_the_defects": 140, "by_their_bonds_alone": 140, "in_the_pure_crystal": 84}}}, "lowest_resonance": {"frequency_THz": 6.3}, "the_guest's_neighbours": [{"to": "1 Si", "distance_Å": 2.05, "stretching_constant_eV_per_Å2": 6.9}, {"to": "1 Si", "distance_Å": 2.1, "stretching_constant_eV_per_Å2": 5.8}, {"to": "3 Si", "distance_Å": 2.21, "stretching_constant_eV_per_Å2": 2.8}], "principal_stiffnesses_against_moving_that_atom_alone_eV_per_Å2": {"B": [7.3, 7.3, 16.3]}}}, "agreement": "At 300 K, 1e20 of these defects per cm³ lower the mean conductivity by 32% in r²SCAN, 31% in HSE06 and 29% in PBEsol. So the methods agree closely on the added resistivity, whose largest value is 1.16 times the smallest. The lowest resonance is at 6.1 THz in r²SCAN, 6.1 THz in HSE06 and 6.3 THz in PBEsol.", "structure": {"host": {"cell_in_Å": {"r²SCAN": {"a": 5.44}, "HSE06": {"a": 5.432}, "PBEsol": {"a": 5.436}}, "sites_in_r²SCAN": [["Si", "8a", 0.125, 0.125, 0.125]], "origin_choice": 2, "starting_structure": "a measured one from the Crystallography Open Database"}, "the_guest's_place_in_r²SCAN_as_fractions_of_the_cell": [0.62, 0.13, 0.63], "nearby_atoms_in_r²SCAN_in_Å_from_the_guest_with_x_along_a_and_y_in_the_plane_of_a_and_b": [["B", 0.0, 0.0, 0.0], ["Si", 1.17, -1.17, -1.17], ["Si", -1.21, 1.21, 1.21], ["Si", 1.27, -1.27, 1.34], ["Si", 1.27, 1.34, -1.27], ["Si", -1.34, -1.27, -1.27], ["Si", 0.03, 2.65, 2.65], ["Si", -2.65, -0.03, 2.65], ["Si", -2.65, 2.65, -0.03], ["Si", 2.74, 0.0, 2.69], ["Si", 0.0, -2.74, 2.69], ["Si", 2.74, 2.69, 0.0], ["Si", -2.69, -2.74, 0.0], ["Si", 0.0, 2.69, -2.74], ["Si", -2.69, 0.0, -2.74], ["Si", 2.74, -2.74, 0.0], ["Si", 2.74, 0.0, -2.74], ["Si", 0.0, -2.74, -2.74]]}, "notes": {"on all the methods": ["These values are for this defect alone, spread at random, with no clusters or precipitates. The higher concentrations may be far more than the crystal can dissolve.", "A charged defect comes with free carriers or with other defects that balance its charge, and their own scattering is left out, as is any heat that carriers conduct. For a shallow dopant, the free carriers can scatter more than the dopant does.", "Spin–orbit coupling is left out.", "In r²SCAN, the added resistivity at 1e20 per cm³ changes by 1.9% without the finest mesh of wavevectors, by relaxation times, and by 0.46% if the second neighbours' own force constants come from the strain alone.", "In the small supercell, one k-point leaves a force of up to 0.15 eV/Å in r²SCAN on the structure that was relaxed with several. So the defect feels its periodic images strongly there, and the other methods' differences from r²SCAN are less sure.", "The pure crystal's own force constants and scattering rates were calculated once beforehand, in 83 core-hours, which the runs below leave out.", "VASP prints its BRMIX warning once in a charged cell's first, rough run, since that starts from neutral atoms' density. That one is harmless."]}, "run_times": ["r²SCAN relaxation in VASP, 2 runs (65 to 217 atoms): 223 to 589 s each on 32 vCPUs (AMD EPYC).", "r²SCAN relaxation in VASP (65 atoms): 45 s on 16 vCPUs (Intel Xeon).", "r²SCAN force constants in VASP (65 atoms): 1,116 s on 16 vCPUs (AMD EPYC).", "the change in the force constants, and the supercell's stability, 8 runs: 1 to 3 s each on 4 vCPUs (AMD EPYC, Intel Xeon).", "r²SCAN force constants in VASP, 5 runs (217 atoms): 735 to 1,738 s each on 32 vCPUs (AMD EPYC, Intel Xeon).", "the T-matrix, and the Boltzmann equation in phono3py, 3 runs: 343 to 523 s each on 16 vCPUs (AMD EPYC, Intel Xeon).", "the scattering's phase shifts, for any resonances, 3 runs: 81 to 99 s each on 16 vCPUs (AMD EPYC).", "HSE06 relaxation in VASP (65 atoms): 245 s on 16 vCPUs (Intel Xeon).", "HSE06 force constants in VASP, 2 runs (65 atoms): 459 to 1,374 s each on 16 vCPUs (AMD EPYC).", "PBEsol relaxation in VASP (65 atoms): 70 s on 16 vCPUs (Intel Xeon).", "PBEsol force constants in VASP (65 atoms): 656 s on 16 vCPUs (Intel Xeon)."]}